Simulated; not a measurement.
{"formula": "ZrTiAl", "space_group": "P6_3/mmc", "property": "plasma frequency and Fermi velocity", "method": {"name": "r²SCAN", "program": "The DFT code and BoltzTraP2 26.3.1", "known_error": "In our tests on 28 metals, its plasma frequencies missed the measured ones by 13% in the median and were mostly too high, most of all in the magnets Fe and FeSn, at 1.7 and 2.6 times the measured."}, "notes": ["BoltzTraP2 interpolated the bands from 396 irreducible k-points. The sums over the Fermi surface are at 300 K, without spin–orbit coupling. The plasma frequency is Drude's, unscreened. All electrons are taken to have one mean free path λ, which isn't calculated. Correlations that make electrons heavier are left out."], "values": {"plasma_frequency_eV": 3.76, "rms_fermi_velocity_1e5_m_per_s": 3.27, "resistivity_times_mean_free_path_1e-16_ohm_m2": 11.8, "lowest_plasma_frequency_eV": 3.24, "highest_plasma_frequency_eV": 4.62, "resistivity_times_mean_free_path_along_best_axis_1e-16_ohm_m2": 8.35, "resistivity_times_mean_free_path_along_worst_axis_1e-16_ohm_m2": 14.9}, "structure": {"cell": {"a": 4.684, "c": 5.855}, "sites": [["Zr", "2a", 0, 0, 0], ["Ti", "2c", "1/3", "2/3", 0.25], ["Al", "2d", "1/3", "2/3", 0.75]], "relaxed_in": "r²SCAN", "starting_structure": "a calculated one from the Alexandria database"}, "ground_state": {"method": "r²SCAN", "program": "dft", "energy_above_hull_meV_per_atom": 35, "magnetic_order": "none"}, "notes_on_the_results": {"notes": ["The plasma frequency is 3.24 eV in the ab plane and 4.62 along c, with a root mean square of 3.76. On their own k-mesh, these sums have 0.94 states per eV and atom at the Fermi level.", "The resistivity times λ is 14.9 × 10⁻¹⁶ Ω m² in the ab plane and 8.35 along c, with a harmonic mean of 11.8."]}, "run_times": {"this_property": ["r²SCAN single point with band energies, 2 runs (6 atoms, 567 k-points): 9 s (bands at 70 k-points) and 11 s (bands at 144 k-points) on 4 vCPUs (AMD EPYC).", "r²SCAN single point with band energies, 3 runs (6 atoms, 567 k-points): from 6 s to 7 s (both of those: bands at 320 k-points) on 16 vCPUs, summing to 20 s.", "BoltzTraP2, band interpolation and Boltzmann transport, 3 runs (6 atoms): from 4 s (4 bands, 70 irreducible k-points) to 4 s (5 bands, 396 irreducible k-points) on 4 vCPUs (Intel Xeon), summing to 12 s.", "Together these used 7.5 vCPU-minutes."]}}